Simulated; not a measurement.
{"formula": "Sn2O(C4O4)·H2O", "space_group": "C2/m", "property": "band gap", "method": {"name": "HSE06, without phonons or spin–orbit coupling, but for the values that name the coupling", "program": "dft", "known_error": "In our tests on 150 semiconductors to which it gave 1 to 4 eV, HSE06 missed the measured gap by 0.3 eV on average, and was up to about 1 eV too narrow in ionic ones."}, "notes": ["HSE06's band edges were sought on its k-mesh, at points where the ground state's bands lie at or near their edges, and where its own levels pointed to a narrower gap. So a place that symmetry doesn't fix is usually taken from those bands, and is only rough.", "The change that spin–orbit coupling makes to the gap is from HSE06 made self-consistent with it.", "Coordinates of k are in the reciprocal axes of the conventional cell."], "structure": {"cell": {"a": 12.431, "b": 7.805, "c": 8.211, "beta": 120.61}, "sites": [["Sn", "4g", 0, 0.2129, 0], ["Sn", "4i", 0.3091, 0, 0.1587], ["H", "8j", 0.1193, 0.3966, 0.46], ["C", "8j", 0.1163, 0.0936, 0.4726], ["C", "8j", 0.1834, 0.0935, 0.6798], ["O", "4i", 0.1179, 0, 0.0463], ["O", "4i", 0.3448, 0, 0.4594], ["O", "8j", 0.0755, 0.2088, 0.3491], ["O", "8j", 0.2264, 0.2039, 0.8085]], "relaxed_in": "r²SCAN+rVV10", "starting_structure": "a measured one from the Crystallography Open Database"}, "values": {"band_gap_eV": 3.13, "gap_type": "indirect", "valence_top_at": "near k = (0.33, 0, 0.11)", "conduction_bottom_at": "zone-boundary point k = (0.5, 0.5, 0)", "least_direct_gap_eV": 3.23, "least_direct_gap_at": "near k = (0.33, 0, 0.11)", "band_gap_with_spin_orbit_eV": 3.13, "least_direct_gap_with_spin_orbit_eV": 3.23}, "ground_state": {"method": "r²SCAN+rVV10", "program": "dft", "energy_above_hull_meV_per_atom": 324, "band_gap_eV": 2.32, "band_gap_with_spin_orbit_eV": 2.32, "magnetic_order": "none"}, "run_times": {"this_property": ["HSE06 single point with band energies, 2 runs (28 atoms): 21 s (16 k-points, bands at 3 k-points) and 34 s (3×3×3 k-mesh, bands at 10 k-points) on 16 vCPUs (AMD EPYC).", "HSE06+SOC single point with band energies (28 atoms, 16 k-points, bands at 3 k-points): 75 s on 32 vCPUs (AMD EPYC).", "Together these used 55 vCPU-minutes."]}}